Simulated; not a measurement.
{"formula": "Ti5O9", "space_group": "P-1", "property": "surface energy and work function", "of": {"face": "(1 2 1)", "termination": "half a plane of O, with half a plane of O at 0.45 Å and O at 0.87 Å beneath it as cut"}, "method": {"name": "r²SCAN on a slab", "program": "dft", "known_error": "In our r²SCAN tests on four faces of Fe and Ni, work functions were 0.25 to 1.0 eV too low, and Fe's mean surface energy matched measurement; other magnets' are untested."}, "notes": ["The slab was started in the crystal's magnetic order, and no other was tried at the face.", "The surface stress is rough: in our test on one face of a metal, it went from 0.8 to 1.9 N/m with the mesh and the thickness.", "The moments are sizes, for each element's outermost atoms, however deep those lie. Each is within a sphere whose radius is about 0.4 of its atom's shortest bond, so a change in that bond at the face changes the value by that alone.", "The cut isn't flat, but goes round some atoms.", "The cut breaks 13.7 Ti–O (1.88 to 2.14 Å) bonds per nm², for the two new faces together.", "The slab's atoms weren't shaken in DFT, so any distortion that orders the orbitals at the face may have been missed. In our tests with a U on six faces whose ions have a choice of orbitals, shaking lowered two surface energies, by 12 and 23%.", "The slab is bare and stoichiometric. A learned potential (PET-OMat) chose its cut and starting positions, from which r²SCAN relaxed it. A reconstruction may have been missed, and no other thickness was tried.", "The remaining notes are on the crystal's structure and ground state.", "A measured crystal that otherwise matches it is reported with a distortion to a lower symmetry, which the calculated one lacks.", "Without a U, r²SCAN can turn an insulating oxide or halide with moments into a metal.", "r²SCAN can give a metal moments that are too large, or that the real one lacks, and can choose the wrong order."], "caution": "Some of these results are doubtful; see the notes after them.", "values": {"surface_energy_J_per_m2": 0.98, "work_function_eV": 4.4, "tensile_surface_stress_averaged_over_directions_N_per_m": 0.2, "outer_atoms_move_out_from_slab_middle_A": {"O": -0.16}, "moment_within_spheres_of_topmost_atoms_μB": {"Ti": {"least": 0.09, "greatest": 0.55}}, "their_moment_within_spheres_in_the_crystal_μB": {"Ti": 0.24}}, "structure": {"cell": {"a": 5.576, "b": 7.116, "c": 8.474, "alpha": 69.7, "beta": 75.43, "gamma": 71.39}, "sites": [["Ti", "1a", 0, 0, 0], ["Ti", "1c", 0, 0.5, 0], ["Ti", "2i", 0.2705, 0.1742, 0.5763], ["Ti", "2i", 0.2836, 0.6705, 0.5828], ["Ti", "2i", 0.3463, 0.1549, 0.204], ["Ti", "2i", 0.3505, 0.6545, 0.2068], ["O", "2i", 0.0169, 0.6922, 0.7607], ["O", "2i", 0.0719, 0.6965, 0.4193], ["O", "2i", 0.0826, 0.6974, 0.0804], ["O", "2i", 0.2593, 0.9621, 0.1365], ["O", "2i", 0.2837, 0.9887, 0.7957], ["O", "2i", 0.3121, 0.9696, 0.4581], ["O", "2i", 0.3753, 0.3513, 0.9798], ["O", "2i", 0.4075, 0.3453, 0.3253], ["O", "2i", 0.4149, 0.3649, 0.6323]], "relaxed_in": "r²SCAN", "starting_structure": "a measured one from the Crystallography Open Database", "slab": {"atoms": 112, "thickness_A": 13.5, "surface_cell": {"a": 8.9, "b": 10.5, "gamma": 69.7}}}, "ground_state": {"method": "r²SCAN", "program": "dft", "energy_above_hull_meV_per_atom": 0, "magnetic_order": "ferromagnetic", "kind_of_order_is_decided_in_this_method": false}, "notes_on_the_results": {"notes": ["In r²SCAN+U (U = 1.4 eV on Ti) the crystal has a gap of 0.41 eV. Here it's relaxed and cut without the U, which our slabs keep only for closed shells, or for magnets with a clear gap. The slab's d or f electrons may still have settled in other orbitals than the crystal's, which isn't checked directly.", "The remaining notes are on the crystal's structure and ground state.", "The crystal's relaxation began in space group P1 with 28 atoms in the primitive cell, and ended within 0.03 Å of the higher symmetry of space group P-1.", "The magnetic order is undecided, since the lowest states are too close to rank with confidence.", "The ground state's Fermi level lies about 0.7 eV above a gap of about 2.6 eV, with 4 electrons between them for every 28 atoms."]}, "run_times": {"this_property": ["The learned potential PET-OMat, first guess at the structure, which DFT may not use (28 atoms): 9 s on 4 vCPUs (AMD EPYC).", "The learned potential PET-OMat, screening and relaxations of candidate slabs, 6 runs: from 12 s (at most 96 atoms) to 6.1 min (at most 171 atoms, 5 faces) on 16 vCPUs (AMD EPYC), summing to 15 min.", "r²SCAN relaxation in a fixed cell, 3 runs (spin-polarised, cell with vacuum): from 38 min (56 atoms, 42 k-points, 8 steps) to 5.7 h (112 atoms, 20 k-points, 10 steps) on 16 vCPUs (AMD EPYC), summing to 7.0 h.", "r²SCAN single point (112 atoms, 42 k-points, spin-polarised, cell with vacuum): 38 min on 32 vCPUs (AMD EPYC).", "r²SCAN single point, 5 runs (spin-polarised): from 7.9 min (28 atoms, 770 k-points) to 18 min (56 atoms, 70 k-points, cell with vacuum) on 16 vCPUs (AMD EPYC), summing to 60 min.", "Together these used 153 vCPU-hours.", "These runs were for 3 cuts of its faces together."]}}